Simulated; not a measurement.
{"formula": "CuZnV2O7", "space_group": "C2", "property": "electronic permittivity and Born charges", "method": {"name": "HSE06 perturbation theory, with the ions held, on the structure from r²SCAN, in its magnetic order", "program": "dft", "known_error": "In our tests of HSE06 on 15 magnetic insulators, beside four in which it gave no value or didn't finish, the electronic permittivity was typically 6% from the measured one, and no crystal's mean error was much over 10%, except in two compounds of Eu, whose values were 20 and 51% too high."}, "notes": ["The indices and the reflectance, at normal incidence, hold well below the gap and above the vibrations, and the polarisability is by Clausius and Mossotti's relation. A single permittivity is a mean over directions, and the single index and the reflectance follow from the mean electronic permittivity. The principal indices are listed lowest first, and the birefringence is their spread.", "Tensors have x along a and y in the plane of a and b, and a Born tensor is that of the atom at its site's listed position, with a row for each direction of the field. An element's sites are numbered in the structure's order.", "The structure's stability wasn't tested in HSE06.", "The remaining notes are on the crystal's structure and ground state.", "r²SCAN can choose the wrong magnetic order, or give one to a crystal that really has none."], "caution": "Some of these results are doubtful; see the notes after them.", "values": {"electronic_permittivity": 3.96, "refractive_index": 1.99, "principal_refractive_indices": [1.925, 1.99, 2.052], "birefringence": 0.127, "reflectance_below_the_gap": 0.11, "electronic_polarisability_Å3_per_formula_unit": 17.2, "electronic_permittivity_tensor": [[3.76, 0, -0.15], [0, 3.96, 0], [-0.15, 0, 4.16]], "born_charges_e": [{"site": "Cu", "mean": 2.49, "tensor": [[1.85, 0.02, -0.36], [-0.03, 2.72, 0.1], [-0.28, -0.06, 2.88]]}, {"site": "Zn", "mean": 2.66, "tensor": [[2.19, 0.08, -0.13], [0.38, 2.86, 0.02], [-0.29, 0.07, 2.93]]}, {"site": "V1", "mean": 4.38, "tensor": [[4.77, 0.22, 0.03], [-0.87, 3.96, 0.03], [0.08, -0.09, 4.42]]}, {"site": "V2", "mean": 4.48, "tensor": [[4.91, -0.05, 0.06], [0.42, 4.12, 0.21], [0.09, 0.28, 4.42]]}, {"site": "O1", "mean": -2.16, "tensor": [[-4.99, 0, -1.0], [0, -0.75, 0], [-1.09, 0, -0.76]]}, {"site": "O2", "mean": -2.34, "tensor": [[-5.57, 0, -1.32], [0, -0.65, 0], [-1.22, 0, -0.79]]}, {"site": "O3", "mean": -2.12, "tensor": [[-1.76, 0.74, -0.78], [0.82, -2.52, 1.35], [-0.68, 1.56, -2.08]]}, {"site": "O4", "mean": -2.02, "tensor": [[-1.73, -0.87, -1.06], [-0.97, -2.14, -1.34], [-0.78, -1.37, -2.2]]}, {"site": "O5", "mean": -2.13, "tensor": [[-1.55, 0.02, 1.44], [-0.19, -1.37, 0.03], [1.19, -0.23, -3.46]]}, {"site": "O6", "mean": -2.11, "tensor": [[-1.69, -0.03, 1.46], [-0.05, -1.3, 0.46], [1.26, 0.42, -3.34]]}, {"site": "O7", "mean": -1.66, "tensor": [[-0.85, 0.16, 0.17], [0.35, -2.66, -1.08], [0.28, -1.17, -1.46]]}, {"site": "O8", "mean": -1.72, "tensor": [[-0.87, -0.39, 0.34], [-0.46, -2.96, 1.21], [0.3, 1.2, -1.34]]}]}, "structure": {"cell": {"a": 7.597, "b": 8.092, "c": 10.089, "beta": 110.5}, "sites": [["Cu", "4c", 0.197, 0, 0.2369], ["Zn", "4c", 0.1636, 0.8539, 0.7289], ["V", "4c", 0.2254, 0.6544, 0.036], ["V", "4c", 0.2387, 0.1866, 0.5435], ["O", "2a", 0, 0.564, 0], ["O", "2b", 0, 0.2428, 0.5], ["O", "4c", 0.1209, 0.8399, 0.3532], ["O", "4c", 0.1133, 0.0309, 0.8508], ["O", "4c", 0.2376, 0.1809, 0.1246], ["O", "4c", 0.2146, 0.6602, 0.6097], ["O", "4c", 0.2239, 0.511, 0.367], ["O", "4c", 0.2717, 0.3368, 0.8885]], "relaxed_in": "r²SCAN", "starting_structure": "a calculated one from the Materials Project"}, "ground_state": {"method": "r²SCAN", "program": "dft", "energy_above_hull_meV_per_atom": 3, "magnetic_order": "ferromagnetic"}, "notes_on_the_results": {"notes": ["Where the gap without exact exchange is narrow or closed, as it is here, HSE06's electronic permittivity can be far off.", "The remaining notes are on the crystal's structure and ground state.", "Without a U, the gap in r²SCAN of a compound with moments on an open d shell can be several times too narrow."]}, "run_times": {"this_property": ["HSE06 single point (22 atoms, 32 k-points, spin-polarised): 2.6 min on 16 vCPUs (Intel Xeon).", "HSE06 DFPT permittivity and Born charges with their ground state (22 atoms, 32 k-points, further k-points of its own for the field's response, spin-polarised): 9.8 min on 32 vCPUs (Intel Xeon).", "Together these used 5.9 vCPU-hours."]}}